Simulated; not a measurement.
{"formula": "BaFeSi4O10", "space_group": "P2_12_12", "property": "relaxed structure and formation energy", "method": {"name": "r²SCAN+U (U = 2.5 eV on Fe)", "program": "dft", "known_error": "On oxides and halides with a U in our tests, it missed measured formation enthalpies by 0.03 eV per atom and volumes by 1% on average. Its competing phases and elements may have used any of our builds. Put on one zero, their energies agreed within 0.13 meV per atom in nine of ten, but about one magnetic run in fifty ended in another state."}, "notes": ["A learned potential took the relaxation's first steps, and DFT finished it. No distortion of lower symmetry was looked for, except any that an order of spins or orbitals brings, so the crystal may be unstable against one.", "The hull is built from a list of measured and predicted phases of these elements, in the same method. Most of those were relaxed by a learned potential and then loosely by DFT, which in a few left the potential's cell as it was.", "The energies of the metals with a U, and of O₂, F₂ and Cl₂, each have a shift that is fitted to measured formation enthalpies.", "A label such as Si1 counts that element's sites, in the structure's order.", "The formation energy is relative to bcc Ba, Fe's fitted energy, diamond Si and O₂'s fitted energy.", "In our tests on oxides, the gap in r²SCAN with a U missed measured ones by 0.5 eV on average, and was about as often too wide as too narrow.", "r²SCAN+U can choose the wrong magnetic order, or give one to a crystal that really has none."], "caution": "Some of these results are doubtful; see the notes after them.", "values": {"formation_energy_eV_per_atom": -2.995, "energy_above_hull_meV_per_atom": 0, "band_gap_eV": 3.51, "gap_is_direct": false, "least_direct_gap_eV": 3.71, "density_g_per_cm3": 3.41, "volume_Å3_per_atom": 14.17, "magnetic_order": "ferromagnetic", "kind_of_order_is_decided_in_this_method": false, "net_moment_μB_per_formula_unit": 4.0, "dimensions_of_bonding": 3, "is_polar": false, "nearest_neighbours_Å": {"Si–O": 1.58, "Fe–O": 1.95, "Ba–O": 2.74}, "neighbours": {"Ba": "10 O at 2.74 to 3.26 Å [2 more O at 3.84 Å]", "Fe": "4 O (2 at 1.95 and 2 at 2.05 Å) [FeO₄, with angles of 88, 95, 161 and 164°]", "Si1 and Si2": "4 O at 1.58 to 1.64 Å [SiO₄ tetrahedron, angles 105 to 116°]", "O1 and O5": "2 Si at 1.63 to 1.64 Å (143 to 156° apart) and 1 Ba at 2.93 to 2.98 Å", "O2": "1 Si at 1.59 Å, 1 Fe at 2.05 Å (Si–O–Fe 120°) and 2 Ba at 2.74 and 3.26 Å", "O3": "2 Si at 1.62 Å (160° apart)", "O4": "1 Si at 1.58 Å, 1 Fe at 1.95 Å (Si–O–Fe 143°) and 1 Ba at 2.77 Å"}, "shortest_distances_of_other_pairs_Å": {"Si–Si": 3.1, "Fe–Si": 3.17, "Ba–Si": 3.49, "Ba–Fe": 3.94}, "lowest_mixture_of_other_formulas": [{"formula": "SiO2", "space_group": "P3_221", "share_of_atoms": 0.375, "formation_energy_eV_per_atom": -3.12, "structure_is_from": "the Materials Project"}, {"formula": "BaFe2Si2O7", "space_group": "P2_1/c", "share_of_atoms": 0.375, "formation_energy_eV_per_atom": -2.684, "structure_is_from": "the Materials Project"}, {"formula": "BaSi2O5", "space_group": "Pnma", "share_of_atoms": 0.25, "formation_energy_eV_per_atom": -3.268, "structure_is_from": "the Materials Project"}], "energy_above_that_mixture_meV_per_atom": -1}, "measured": ["Measured on BaFeSi4O10 (gillespite, P4/ncc): density 3.33 g/cm³.", "Measured: volume 13.62 Å³/atom (diffraction)."], "structure": {"cell": {"a": 7.416, "b": 7.564, "c": 8.084}, "sites": [["Ba", "2a", 0, 0, 0.0236], ["Fe", "2b", 0, 0.5, 0.81], ["Si", "4c", 0.1846, 0.2798, 0.3279], ["Si", "4c", 0.2426, 0.6844, 0.2948], ["O", "4c", 0.0274, 0.7194, 0.2731], ["O", "4c", 0.1499, 0.2762, 0.8528], ["O", "4c", 0.1923, 0.2552, 0.5263], ["O", "4c", 0.2259, 0.6266, 0.7769], ["O", "4c", 0.2251, 0.9705, 0.7194]], "relaxed_in": "r²SCAN+U (U = 2.5 eV on Fe)", "before_relaxation": {"source": "a calculated one from the Materials Project", "space_group": "P2_12_12", "cell": {"a": 7.397, "b": 7.537, "c": 8.106}, "sites": [["Ba", "2a", 0, 0, 0.0203], ["Fe", "2b", 0, 0.5, 0.8109], ["Si", "4c", 0.1855, 0.2781, 0.3261], ["Si", "4c", 0.2417, 0.6852, 0.2968], ["O", "4c", 0.0271, 0.7237, 0.2734], ["O", "4c", 0.1478, 0.2779, 0.8481], ["O", "4c", 0.1959, 0.2508, 0.5229], ["O", "4c", 0.223, 0.6274, 0.7811], ["O", "4c", 0.228, 0.9709, 0.72]]}}, "notes_on_the_results": {"notes": ["The lowest orders that were compared lie within 1 meV per magnetic atom of each other, so in this method the crystal would order only below about 10 K, if at all, unless other pairs of spins couple more strongly.", "Through its 10 O, Ba shares edges with 2 Fe and 6 Si, and corners with 4 Ba, 2 Fe and 2 Si. Through its 4 O, Fe shares edges with 2 Ba, and corners with 2 Ba and 4 Si. Through its 4 O, Si1 shares an edge with 1 Ba, and corners with 1 Ba, 1 Fe and 3 Si (Si–O–Si 143 to 160°). Through its 4 O, Si2 shares edges with 2 Ba, and corners with 1 Fe and 3 Si (Si–O–Si 143 to 160°).", "Another structure of this formula, a measured one (COD 9000418) in space group P4/ncc, is level with the crystal, and its volume is about 2% larger.", "The relaxed crystal is itself among the listed phases, one from the Materials Project, and the Materials Project or the COD lists a sample in its space group.", "The magnetic order is undecided, since the lowest states are too close to rank with confidence.", "The gap depends on the order: in r²SCAN+U and on the same k-points, another state, with opposed spins and no net moment, has a gap that is 0.10 eV wider.", "Occupations of the d shells' natural orbitals, out of 1 for each spin, with U = 2.5 eV on Fe: Fe, majority 1.00 × 3, 0.99, 0.97 and minority 0.93, 0.16, 0.05, 0.04, 0.02.", "The electrons with a U may settle in several states, and this is the lowest that a search found in this cell.", "The band gap runs from the top of the valence bands at the zone-boundary point k = (0, 0, 0.5) in the minority spin to the bottom of the conduction bands at Γ in the other. The least direct gap within one spin lies at Γ. Here k is in the reciprocal axes of the conventional cell."]}, "run_times": {"relaxation_and_ground_state": ["The learned potential PET-OMat, first guess at the structure, which DFT may not use (32 atoms): 11 s on 4 vCPUs (AMD EPYC).", "r²SCAN+U single point, 11 runs (spin-polarised): from 13 s (32 atoms, 3×3×3 k-mesh, light settings) to 49 s (64 atoms, 48 k-points) on 16 vCPUs (AMD EPYC), summing to 4.2 min.", "r²SCAN+U single point, 5 runs (32 atoms): from 13 s (3×3×3 k-mesh, light settings) to 64 s (3×3×3 k-mesh, spin-polarised) on 4 vCPUs, summing to 2.7 min.", "r²SCAN+U search for the lowest filling of the orbitals, 2 runs (32 atoms, 8 k-points, spin-polarised, light settings): 20 to 51 s each on 4 vCPUs (AMD EPYC).", "r²SCAN+U relaxation (32 atoms, 3×3×3 k-mesh, spin-polarised, 7 steps): 34 s on 16 vCPUs (AMD EPYC).", "r²SCAN+U single point with band energies, 2 runs (32 atoms, 96 k-points, spin-polarised): 38 s (bands at 8 k-points) and 39 s (bands at 36 k-points) on 16 vCPUs (AMD EPYC).", "Together these used 1.9 vCPU-hours."]}}